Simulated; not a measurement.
{"formula": "CaNi2Sn2", "space_group": "I4/mmm", "property": "Mössbauer parameters", "of": {"nucleus": "119Sn"}, "method": {"name": "r²SCAN", "program": "dft", "known_error": "In our tests its isomer shifts missed 27 measured ones by 0.12 mm/s on average, and its splittings were typically a quarter off, and too large for tin(II)."}, "notes": ["The parameters are for atoms at rest. Velocities are for the γ ray of 23.87 keV. The splitting has the sign of eQVzz, for the excited level's tabulated quadrupole moment Q of −132 mb (Stone, IAEA, INDC(NDS)-0833, 2021).", "The isomer shift is against CaSnO₃ or SnO₂, from the density at the nucleus by a straight line that is fitted to the measured shifts of 27 sites. How well it ranks similar crystals hasn't been tested.", "Spin–orbit coupling is left out, which can move the gradients at and beside Sn. In our tests it moved some heavy elements' by next to nothing, and Bi's in Bi₂Se₃ by over half."], "values": {"sites": {"Sn": {"isomer_shift_mm_per_s": 1.81, "quadrupole_splitting_mm_per_s": -1.02, "Vzz_1e21_V_per_m2": 12.3, "asymmetry": 0, "Vzz_axis": "along c"}}}, "structure": {"cell": {"a": 4.356, "c": 10.7}, "sites": [["Ca", "2a", 0, 0, 0], ["Ni", "4d", 0, 0.5, 0.25], ["Sn", "4e", 0, 0, 0.3638]], "relaxed_in": "r²SCAN", "starting_structure": "a calculated one from the Open Quantum Materials Database"}, "ground_state": {"method": "r²SCAN", "program": "dft", "energy_above_hull_meV_per_atom": 54, "magnetic_order": "none"}, "notes_on_the_results": {"notes": ["By Löwdin's projections, Sn's valence shell holds 1.45 s and 3.14 p electrons, of which the p orbital along the axis of Vzz holds 0.93 electrons, and the two across it 1.11 each on average. These counts move charge from anions to cations, so they compare only between sites with like neighbours, and to about 0.03 electron. In our tests an imbalance of under 0.2 electron followed the gradient poorly. In a few test crystals an s electron was worth about +3.6 mm/s of shift, and a p electron −0.4.", "The remaining notes are on the crystal's structure and ground state.", "Another structure of this formula, one from Alexandria in space group C2/m, lies 31 meV per atom below the crystal."]}, "run_times": {"this_property": ["r²SCAN single point with electric field gradients, 2 runs (5 atoms): 15 s (1,944 k-points) and 43 s (4,000 k-points) on 4 vCPUs.", "r²SCAN single point (5 atoms, 864 k-points): 15 s on 4 vCPUs (Intel Xeon).", "Together these used 4.9 vCPU-minutes."]}}